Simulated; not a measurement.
{"material": "amorphous Ta₀.₉Hf₀.₁O₂.₄₅ on Ge", "family": "amorphous insulators on silicon, germanium and other cubic channels", "design": {"channel": "Ge", "host": "Ta", "guest": "Hf", "share": 0.1, "nitrogen": 0}, "what": "one periodic stack of amorphous Ta₀.₉Hf₀.₁O₂.₄₅ and Ge(001), with two interfaces", "formula": "Hf3Ta30Ge88O97", "method": "A stack is periodic, with two abrupt interfaces on Ge(001), and has no native oxide, interlayer, hydrogen or fixed charge. The insulator has just enough extra anions to take the electrons of the faces' cut bonds. The insulator was melted and quenched between the faces by the learned potential PET-MAD, with every mass set to 25 u, under restraints that keep the channel whole, its back bonds free of anions, the anions apart and the film unpolarised. Then r²SCAN relaxed it for up to about eight steps at one k-point, with the channel's inner planes held, and lined up the two sides by the potentials at their atoms. The insulator's edges are medians over 6 cells of the glass alone, which PET-MAD quenched and r²SCAN relaxed. They are from PBE0 with 1/ε∞ of exact exchange, in one snapshot of PET-MAD's zero-point and 300 K vibrations. The channel's edges are HSE06's at r²SCAN's lattice, with the valence edge raised as spin–orbit coupling raises r²SCAN's. The code is our DFT code, but for the channel's lattice and spin–orbit shift and the glass's ε∞, which are VASP's.", "check_against_measurements": {"summary": "This method failed its check, against internal photoemission from one group on 12 channels and photoemission from seven groups on silicon. Between channels, a change in the insulator's conduction edge over the channel's valence edge was 0.68 eV off (root mean square), where 0.5 was allowed and predicting no change gives 0.70. A change of insulator was 0.69 eV off for electrons, against 0.64, and 0.87 for holes, against 0.92. Without silica, both were about twice as far off as predicting no change. Against internal photoemission, the conduction edges of insulators other than silica lay 0.5 eV too low on silicon, on average, and 0.5 eV too high on germanium. Barriers for holes were 0.7 eV too high on average, and Al₂O₃'s and HfO₂'s on silicon 0.9 to 2.3 eV too high. Nine of the alloy channels weren't compared, SiGe among them. The channel's gap, which the barrier for electrons subtracts, is unchecked, as are the density, the permittivity and the bonds.", "properties": {}}, "caveats": ["The potential feels no long-range field, and it sets where the ions near the interface end up, and so the interface's dipole. Melting eight pairs again in r²SCAN moved their mean barriers by up to 0.7 eV, and the standard errors leave that out.", "A stack has a gap if r²SCAN gives it over 0.3 eV at its one k-point. The others are averaged in, and the mean is unsound if they are the majority.", "By our own rule, a cell is partly crystallised if its cations' strongest Bragg peak is over half a perfect crystal's. Glassy ones have 0.15 to 0.4 of it, and some lie between.", "The hybrid's gaps of these glasses can miss those of real films by about 2 eV either way. Silica's is 9.9 eV against a measured 8.9 (Afanas'ev and Stesmans, 2000)."], "this_stack": {"electron_barrier_ev": 1.893, "hole_barrier_ev": 3.117, "r2scan_gap_at_one_k_point_ev": 0.985}, "mean_of_all_stacks": {"electron_barrier_ev": 1.571, "hole_barrier_ev": 3.436, "percent_with_a_gap": 100.0}, "partly_crystallised": false, "strongest_bragg_peak_of_the_cations": 0.331, "mean_atom_of_the_channel_faces": {"bonds_to_insulator_anions": 2.0, "bonds_to_insulator_cations": 0.0, "bonds_along_the_face": 0.0, "share_with_under_four_bonds": 0.0}, "largest_force_left_ev_angstrom": 0.355, "quench_ps": 13.8, "structure_from_learned_potential": {"lattice_angstrom": [[11.361, 0.0, 0.0], [0.0, 11.361, 0.0], [0.0, 0.0, 32.76]], "sites_fractional": [["Ge", 0.9751, 0.977, 0.4356], ["Ge", 0.2731, 0.2657, 0.4375], ["Ge", 0.0206, 0.5247, 0.4338], ["Ge", 0.2314, 0.7303, 0.431], ["Ge", 0.529, 0.0296, 0.4313], ["Ge", 0.733, 0.2399, 0.4295], ["Ge", 0.4792, 0.4766, 0.4373], ["Ge", 0.7729, 0.7654, 0.4341], ["Ge", 0.1267, 0.3727, 0.3941], ["Ge", 0.3765, 0.1287, 0.391], ["Ge", 0.1205, 0.8754, 0.3911], ["Ge", 0.3777, 0.6206, 0.3918], ["Ge", 0.6193, 0.3784, 0.3896], ["Ge", 0.8765, 0.1233, 0.3911], ["Ge", 0.6284, 0.8742, 0.3917], ["Ge", 0.8796, 0.6287, 0.3896], ["Ge", 0.0022, 0.2501, 0.349], ["Ge", 0.2495, 0.0009, 0.3489], ["Ge", 0.0013, 0.7519, 0.346], ["Ge", 0.2493, 0.498, 0.3483], ["Ge", 0.4987, 0.2512, 0.3464], ["Ge", 0.7509, 0.9995, 0.3473], ["Ge", 0.5008, 0.7495, 0.3489], ["Ge", 0.7502, 0.5023, 0.3483], ["Ge", 0.125, 0.125, 0.3034], ["Ge", 0.375, 0.375, 0.3034], ["Ge", 0.125, 0.625, 0.3034], ["Ge", 0.375, 0.875, 0.3034], ["Ge", 0.625, 0.125, 0.3034], ["Ge", 0.875, 0.375, 0.3034], ["Ge", 0.625, 0.625, 0.3034], ["Ge", 0.875, 0.875, 0.3034], ["Ge", 0.0, 0.0, 0.2601], ["Ge", 0.25, 0.25, 0.2601], ["Ge", 0.0, 0.5, 0.2601], ["Ge", 0.25, 0.75, 0.2601], ["Ge", 0.5, 0.0, 0.2601], ["Ge", 0.75, 0.25, 0.2601], ["Ge", 0.5, 0.5, 0.2601], ["Ge", 0.75, 0.75, 0.2601], ["Ge", 0.125, 0.375, 0.2167], ["Ge", 0.375, 0.125, 0.2167], ["Ge", 0.125, 0.875, 0.2167], ["Ge", 0.375, 0.625, 0.2167], ["Ge", 0.625, 0.375, 0.2167], ["Ge", 0.875, 0.125, 0.2167], ["Ge", 0.625, 0.875, 0.2167], ["Ge", 0.875, 0.625, 0.2167], ["Ge", 0.0, 0.25, 0.1734], ["Ge", 0.25, 0.0, 0.1734], ["Ge", 0.0, 0.75, 0.1734], ["Ge", 0.25, 0.5, 0.1734], ["Ge", 0.5, 0.25, 0.1734], ["Ge", 0.75, 0.0, 0.1734], ["Ge", 0.5, 0.75, 0.1734], ["Ge", 0.75, 0.5, 0.1734], ["Ge", 0.125, 0.125, 0.13], ["Ge", 0.375, 0.375, 0.13], ["Ge", 0.125, 0.625, 0.13], ["Ge", 0.375, 0.875, 0.13], ["Ge", 0.625, 0.125, 0.13], ["Ge", 0.875, 0.375, 0.13], ["Ge", 0.625, 0.625, 0.13], ["Ge", 0.875, 0.875, 0.13], ["Ge", 0.9877, 0.0097, 0.0888], ["Ge", 0.2596, 0.2439, 0.0898], ["Ge", 0.0013, 0.4998, 0.0862], ["Ge", 0.2509, 0.7499, 0.0868], ["Ge", 0.5082, 0.9957, 0.0853], ["Ge", 0.7503, 0.25, 0.0841], ["Ge", 0.5017, 0.5, 0.0865], ["Ge", 0.7609, 0.7438, 0.0863], ["Ge", 0.13, 0.3644, 0.0503], ["Ge", 0.3926, 0.1355, 0.0447], ["Ge", 0.115, 0.8806, 0.0517], ["Ge", 0.3783, 0.6267, 0.043], ["Ge", 0.6339, 0.3847, 0.0416], ["Ge", 0.879, 0.1323, 0.0385], ["Ge", 0.6387, 0.8681, 0.0436], ["Ge", 0.8973, 0.6349, 0.0397], ["Ge", 0.0462, 0.2255, 0.0016], ["Ge", 0.2347, 0.02, 0.0174], ["Ge", 0.007, 0.7893, 0.995], ["Ge", 0.2528, 0.4824, 0.008], ["Ge", 0.4773, 0.2937, 0.9998], ["Ge", 0.7789, 0.9768, 0.0], ["Ge", 0.543, 0.7126, 0.0026], ["Ge", 0.7609, 0.5173, 0.9999], ["O", 0.1136, 0.6509, 0.7386], ["O", 0.8455, 0.7128, 0.7408], ["O", 0.0648, 0.2977, 0.7982], ["Ta", 0.7901, 0.0227, 0.5738], ["O", 0.9927, 0.4236, 0.7298], ["Ta", 0.5651, 0.3374, 0.9], ["Ta", 0.1184, 0.786, 0.8912], ["O", 0.5427, 0.5423, 0.4803], ["O", 0.3776, 0.3699, 0.4569], ["O", 0.9975, 0.2618, 0.5065], ["O", 0.3504, 0.0033, 0.6276], ["Ta", 0.4848, 0.6742, 0.7878], ["O", 0.7669, 0.283, 0.5527], ["Hf", 0.955, 0.5808, 0.7552], ["O", 0.6239, 0.9313, 0.5908], ["O", 0.9566, 0.3886, 0.5674], ["O", 0.3809, 0.892, 0.5528], ["Ta", 0.2261, 0.7626, 0.7109], ["Ta", 0.8657, 0.3954, 0.5148], ["O", 0.783, 0.7013, 0.6584], ["O", 0.0386, 0.644, 0.8829], ["O", 0.4869, 0.8403, 0.8015], ["O", 0.3787, 0.5301, 0.6308], ["O", 0.4821, 0.0301, 0.9478], ["O", 0.5342, 0.5482, 0.8213], ["Ta", 0.7232, 0.6497, 0.7085], ["O", 0.6504, 0.6174, 0.9823], ["O", 0.452, 0.3421, 0.8558], ["O", 0.4449, 0.5063, 0.7487], ["O", 0.3576, 0.3863, 0.9856], ["O", 0.6975, 0.0248, 0.5268], ["O", 0.8564, 0.295, 0.8316], ["Ta", 0.7086, 0.7968, 0.6166], ["O", 0.1766, 0.9717, 0.5425], ["Ta", 0.4374, 0.5009, 0.6862], ["Ta", 0.4641, 0.9172, 0.662], ["O", 0.1485, 0.114, 0.9861], ["O", 0.9966, 0.8958, 0.8862], ["O", 0.6174, 0.8511, 0.6663], ["O", 0.3223, 0.6878, 0.7719], ["O", 0.887, 0.8796, 0.9794], ["O", 0.1387, 0.6161, 0.4487], ["Ta", 0.3839, 0.6546, 0.5933], ["Ta", 0.1287, 0.5164, 0.9123], ["O", 0.6483, 0.1307, 0.7536], ["Ta", 0.3716, 0.8638, 0.8431], ["O", 0.7263, 0.361, 0.8979], ["O", 0.7511, 0.5103, 0.5296], ["O", 0.4796, 0.9815, 0.479], ["Ta", 0.863, 0.3129, 0.9324], ["O", 0.489, 0.7652, 0.9546], ["Hf", 0.3762, 0.5271, 0.8707], ["O", 0.2187, 0.1886, 0.4806], ["O", 0.6419, 0.3214, 0.8039], ["O", 0.2471, 0.6362, 0.9009], ["O", 0.8443, 0.4696, 0.9581], ["O", 0.7615, 0.131, 0.6136], ["O", 0.0321, 0.0256, 0.482], ["O", 0.1493, 0.5248, 0.9694], ["O", 0.483, 0.6028, 0.5538], ["O", 0.3963, 0.6976, 0.8487], ["O", 0.5038, 0.4887, 0.911], ["O", 0.1666, 0.1239, 0.7572], ["O", 0.6055, 0.6934, 0.7492], ["Ta", 0.9704, 0.4069, 0.829], ["O", 0.5072, 0.0708, 0.6846], ["O", 0.96, 0.4927, 0.4814], ["O", 0.0227, 0.2984, 0.9554], ["O", 0.4556, 0.1007, 0.5537], ["O", 0.2036, 0.172, 0.565], ["Ta", 0.8782, 0.2619, 0.5915], ["O", 0.2784, 0.7893, 0.4781], ["O", 0.4417, 0.778, 0.6241], ["Ta", 0.8597, 0.3368, 0.7007], ["Ta", 0.9013, 0.0259, 0.8646], ["O", 0.7558, 0.9492, 0.8825], ["O", 0.5803, 0.5741, 0.6808], ["O", 0.9019, 0.154, 0.8982], ["O", 0.1903, 0.8328, 0.8359], ["O", 0.5787, 0.7945, 0.5196], ["O", 0.0078, 0.2341, 0.6966], ["Ta", 0.397, 0.8949, 0.9411], ["Ta", 0.3156, 0.0451, 0.5734], ["O", 0.0497, 0.7691, 0.5181], ["O", 0.379, 0.8508, 0.7035], ["O", 0.6052, 0.1606, 0.8825], ["O", 0.3143, 0.475, 0.8123], ["O", 0.0942, 0.7775, 0.9506], ["O", 0.9966, 0.42, 0.8866], ["Ta", 0.6214, 0.0192, 0.9067], ["O", 0.1632, 0.8813, 0.7498], ["O", 0.4529, 0.2522, 0.7558], ["O", 0.8044, 0.066, 0.8189], ["O", 0.8663, 0.3391, 0.6436], ["O", 0.8665, 0.8776, 0.4529], ["O", 0.8759, 0.5239, 0.8058], ["O", 0.7914, 0.2415, 0.9729], ["O", 0.4931, 0.9152, 0.8829], ["Ta", 0.1939, 0.8069, 0.528], ["O", 0.4672, 0.3411, 0.6832], ["O", 0.9413, 0.1108, 0.5664], ["O", 0.6292, 0.1382, 0.4488], ["O", 0.2778, 0.8775, 0.901], ["O", 0.7341, 0.688, 0.4777], ["O", 0.3161, 0.0075, 0.8164], ["O", 0.6816, 0.6837, 0.5789], ["Ta", 0.5366, 0.9481, 0.5319], ["O", 0.2958, 0.5961, 0.7026], ["Ta", 0.633, 0.6286, 0.5198], ["Ta", 0.7525, 0.2031, 0.792], ["Ta", 0.0996, 0.2733, 0.7426], ["O", 0.1625, 0.7915, 0.6641], ["O", 0.3024, 0.9086, 0.9865], ["Ta", 0.0982, 0.1419, 0.5177], ["O", 0.0348, 0.0288, 0.824], ["O", 0.5278, 0.2664, 0.9501], ["O", 0.8438, 0.8791, 0.5982], ["O", 0.6963, 0.2886, 0.6982], ["O", 0.7041, 0.0248, 0.9565], ["O", 0.2417, 0.419, 0.8923], ["O", 0.2253, 0.3815, 0.7361], ["O", 0.8, 0.5024, 0.7162], ["Hf", 0.4806, 0.3819, 0.7959], ["Ta", 0.166, 0.9889, 0.7923], ["O", 0.0959, 0.5213, 0.7968], ["Ta", 0.2378, 0.5348, 0.7638], ["Ta", 0.553, 0.2075, 0.7128], ["O", 0.8601, 0.2447, 0.7521], ["O", 0.7854, 0.3201, 0.471], ["O", 0.2397, 0.6915, 0.569]]}, "structure_after_r2scan": {"lattice_angstrom": [[11.361, 0.0, 0.0], [0.0, 11.361, 0.0], [0.0, 0.0, 32.76]], "sites_fractional": [["Ge", 0.9799, 0.977, 0.4307], ["Ge", 0.2745, 0.2737, 0.433], ["Ge", 0.0186, 0.5187, 0.4343], ["Ge", 0.2267, 0.7256, 0.4286], ["Ge", 0.5274, 0.0301, 0.4268], ["Ge", 0.732, 0.2332, 0.4281], ["Ge", 0.4807, 0.4798, 0.4321], ["Ge", 0.7755, 0.7713, 0.4327], ["Ge", 0.1232, 0.3743, 0.3922], ["Ge", 0.3747, 0.1306, 0.389], ["Ge", 0.1206, 0.8712, 0.3887], ["Ge", 0.3764, 0.6232, 0.3898], ["Ge", 0.6221, 0.3756, 0.3888], ["Ge", 0.8775, 0.1239, 0.3895], ["Ge", 0.6285, 0.873, 0.3904], ["Ge", 0.8782, 0.6265, 0.391], ["Ge", 0.0017, 0.2501, 0.3471], ["Ge", 0.2492, 0.9995, 0.3473], ["Ge", 0.9987, 0.7478, 0.3452], ["Ge", 0.2484, 0.4985, 0.3471], ["Ge", 0.4998, 0.2517, 0.3451], ["Ge", 0.7511, 0.9995, 0.3463], ["Ge", 0.5006, 0.7501, 0.3471], ["Ge", 0.7509, 0.5017, 0.3474], ["Ge", 0.125, 0.125, 0.3034], ["Ge", 0.375, 0.375, 0.3034], ["Ge", 0.125, 0.625, 0.3034], ["Ge", 0.375, 0.875, 0.3034], ["Ge", 0.625, 0.125, 0.3034], ["Ge", 0.875, 0.375, 0.3034], ["Ge", 0.625, 0.625, 0.3034], ["Ge", 0.875, 0.875, 0.3034], ["Ge", 0.0, 0.0, 0.2601], ["Ge", 0.25, 0.25, 0.2601], ["Ge", 0.0, 0.5, 0.2601], ["Ge", 0.25, 0.75, 0.2601], ["Ge", 0.5, 0.0, 0.2601], ["Ge", 0.75, 0.25, 0.2601], ["Ge", 0.5, 0.5, 0.2601], ["Ge", 0.75, 0.75, 0.2601], ["Ge", 0.125, 0.375, 0.2167], ["Ge", 0.375, 0.125, 0.2167], ["Ge", 0.125, 0.875, 0.2167], ["Ge", 0.375, 0.625, 0.2167], ["Ge", 0.625, 0.375, 0.2167], ["Ge", 0.875, 0.125, 0.2167], ["Ge", 0.625, 0.875, 0.2167], ["Ge", 0.875, 0.625, 0.2167], ["Ge", 0.0, 0.25, 0.1734], ["Ge", 0.25, 0.0, 0.1734], ["Ge", 0.0, 0.75, 0.1734], ["Ge", 0.25, 0.5, 0.1734], ["Ge", 0.5, 0.25, 0.1734], ["Ge", 0.75, 0.0, 0.1734], ["Ge", 0.5, 0.75, 0.1734], ["Ge", 0.75, 0.5, 0.1734], ["Ge", 0.125, 0.125, 0.13], ["Ge", 0.375, 0.375, 0.13], ["Ge", 0.125, 0.625, 0.13], ["Ge", 0.375, 0.875, 0.13], ["Ge", 0.625, 0.125, 0.13], ["Ge", 0.875, 0.375, 0.13], ["Ge", 0.625, 0.625, 0.13], ["Ge", 0.875, 0.875, 0.13], ["Ge", 0.986, 0.011, 0.0882], ["Ge", 0.2545, 0.2468, 0.0896], ["Ge", 0.9967, 0.503, 0.0866], ["Ge", 0.2484, 0.7528, 0.0871], ["Ge", 0.5035, 0.9977, 0.0852], ["Ge", 0.7484, 0.2505, 0.0838], ["Ge", 0.501, 0.4984, 0.0866], ["Ge", 0.7544, 0.7486, 0.0851], ["Ge", 0.1218, 0.3666, 0.05], ["Ge", 0.382, 0.1329, 0.044], ["Ge", 0.112, 0.8821, 0.0503], ["Ge", 0.3717, 0.6235, 0.0444], ["Ge", 0.6273, 0.3798, 0.0398], ["Ge", 0.8738, 0.1332, 0.0367], ["Ge", 0.6282, 0.8713, 0.0404], ["Ge", 0.8866, 0.6316, 0.0389], ["Ge", 0.0339, 0.2384, 0.9984], ["Ge", 0.2204, 0.0291, 0.0142], ["Ge", 0.9931, 0.7883, 0.9973], ["Ge", 0.2484, 0.4808, 0.0084], ["Ge", 0.4662, 0.2882, 0.0001], ["Ge", 0.7689, 0.9811, 0.9973], ["Ge", 0.5298, 0.7079, 0.0029], ["Ge", 0.7484, 0.5162, 0.9978], ["O", 0.082, 0.6259, 0.7342], ["O", 0.8075, 0.7113, 0.7352], ["O", 0.0212, 0.2822, 0.7944], ["Ta", 0.7335, 0.0197, 0.5914], ["O", 0.9435, 0.4162, 0.7283], ["Ta", 0.5341, 0.3202, 0.8987], ["Ta", 0.0863, 0.7612, 0.8935], ["O", 0.547, 0.5471, 0.4741], ["O", 0.3778, 0.3766, 0.4523], ["O", 0.9883, 0.2382, 0.5112], ["O", 0.3329, 0.9718, 0.6275], ["Ta", 0.444, 0.6685, 0.7912], ["O", 0.7357, 0.2859, 0.5496], ["Hf", 0.9139, 0.5753, 0.7523], ["O", 0.584, 0.9231, 0.6127], ["O", 0.9312, 0.3689, 0.5704], ["O", 0.3631, 0.882, 0.5502], ["Ta", 0.1962, 0.7337, 0.7054], ["Ta", 0.8618, 0.3826, 0.5154], ["O", 0.7461, 0.6523, 0.6532], ["O", 0.0005, 0.6211, 0.8921], ["O", 0.4355, 0.8353, 0.8011], ["O", 0.3585, 0.4989, 0.6257], ["O", 0.4881, 0.9912, 0.9527], ["O", 0.4805, 0.523, 0.8182], ["Ta", 0.6754, 0.6524, 0.7077], ["O", 0.6381, 0.6174, 0.9807], ["O", 0.4208, 0.315, 0.8542], ["O", 0.3823, 0.4492, 0.7435], ["O", 0.3506, 0.3842, 0.9854], ["O", 0.6632, 0.9995, 0.5397], ["O", 0.813, 0.2991, 0.8262], ["Ta", 0.6792, 0.7697, 0.6204], ["O", 0.1658, 0.9648, 0.5403], ["Ta", 0.4014, 0.4649, 0.6833], ["Ta", 0.4544, 0.8896, 0.6594], ["O", 0.1357, 0.1263, 0.9836], ["O", 0.9711, 0.8787, 0.8851], ["O", 0.5975, 0.7964, 0.6784], ["O", 0.2959, 0.6557, 0.7675], ["O", 0.8768, 0.8791, 0.9799], ["O", 0.1401, 0.608, 0.447], ["Ta", 0.3845, 0.6214, 0.5889], ["Ta", 0.0974, 0.4857, 0.9154], ["O", 0.6233, 0.1054, 0.752], ["Ta", 0.3206, 0.8526, 0.844], ["O", 0.6956, 0.3455, 0.8977], ["O", 0.7526, 0.5078, 0.5239], ["O", 0.4624, 0.9825, 0.4734], ["Ta", 0.8422, 0.3105, 0.9281], ["O", 0.4509, 0.7386, 0.9562], ["Hf", 0.3392, 0.5062, 0.8673], ["O", 0.2218, 0.2067, 0.4788], ["O", 0.6037, 0.3076, 0.7945], ["O", 0.21, 0.6095, 0.8969], ["O", 0.8211, 0.4663, 0.9536], ["O", 0.69, 0.1516, 0.6199], ["O", 0.0533, 0.0244, 0.4747], ["O", 0.1426, 0.5185, 0.9703], ["O", 0.4927, 0.5729, 0.5518], ["O", 0.3701, 0.6858, 0.8496], ["O", 0.4696, 0.4708, 0.9072], ["O", 0.1035, 0.1043, 0.747], ["O", 0.5662, 0.6728, 0.7531], ["Ta", 0.9376, 0.4011, 0.825], ["O", 0.4858, 0.0331, 0.6867], ["O", 0.9671, 0.4723, 0.4823], ["O", 0.0111, 0.3146, 0.9513], ["O", 0.4388, 0.0865, 0.5541], ["O", 0.1971, 0.1619, 0.5647], ["Ta", 0.8227, 0.2643, 0.5951], ["O", 0.2726, 0.7885, 0.4756], ["O", 0.458, 0.7389, 0.6192], ["Ta", 0.8051, 0.3424, 0.6975], ["Ta", 0.8725, 0.0079, 0.8627], ["O", 0.7276, 0.9293, 0.8782], ["O", 0.5399, 0.5434, 0.6848], ["O", 0.8815, 0.1414, 0.8938], ["O", 0.1599, 0.7947, 0.8375], ["O", 0.5511, 0.7852, 0.5144], ["O", 0.9491, 0.2419, 0.6852], ["Ta", 0.3786, 0.8757, 0.9393], ["Ta", 0.3006, 0.0308, 0.575], ["O", 0.0479, 0.7556, 0.5143], ["O", 0.3513, 0.8116, 0.6942], ["O", 0.5773, 0.1443, 0.8814], ["O", 0.27, 0.446, 0.81], ["O", 0.0775, 0.7688, 0.9527], ["O", 0.9654, 0.4015, 0.8826], ["Ta", 0.6007, 0.0047, 0.9061], ["O", 0.1396, 0.8554, 0.7461], ["O", 0.4122, 0.2109, 0.7558], ["O", 0.7761, 0.0661, 0.8187], ["O", 0.7939, 0.3669, 0.6413], ["O", 0.8678, 0.8857, 0.4502], ["O", 0.8449, 0.5275, 0.8049], ["O", 0.786, 0.2369, 0.9709], ["O", 0.4545, 0.9121, 0.883], ["Ta", 0.1902, 0.797, 0.5257], ["O", 0.4324, 0.3022, 0.68], ["O", 0.8784, 0.1044, 0.5826], ["O", 0.631, 0.1289, 0.4481], ["O", 0.2482, 0.8554, 0.9015], ["O", 0.7353, 0.7025, 0.4781], ["O", 0.2608, 0.9918, 0.8142], ["O", 0.6807, 0.6949, 0.571], ["Ta", 0.5089, 0.9379, 0.5251], ["O", 0.2611, 0.5671, 0.6971], ["Ta", 0.6339, 0.6262, 0.5161], ["Ta", 0.7245, 0.1938, 0.7876], ["Ta", 0.0313, 0.257, 0.7367], ["O", 0.1273, 0.7669, 0.66], ["O", 0.2777, 0.9225, 0.9799], ["Ta", 0.1102, 0.1376, 0.5131], ["O", 0.9928, 0.9926, 0.8171], ["O", 0.5053, 0.2497, 0.9497], ["O", 0.8026, 0.8787, 0.6147], ["O", 0.6528, 0.278, 0.7026], ["O", 0.7061, 0.0244, 0.9506], ["O", 0.2117, 0.3945, 0.8928], ["O", 0.1656, 0.3562, 0.7312], ["O", 0.7546, 0.5004, 0.7182], ["Hf", 0.4365, 0.3517, 0.7936], ["Ta", 0.1224, 0.9771, 0.7831], ["O", 0.059, 0.5045, 0.7933], ["Ta", 0.2018, 0.503, 0.7588], ["Ta", 0.5163, 0.1784, 0.7139], ["O", 0.8386, 0.2282, 0.7478], ["O", 0.7893, 0.3085, 0.4699], ["O", 0.2474, 0.6744, 0.5626]]}, "definitions": "The barrier for holes is the channel's valence edge less the insulator's, and that for electrons is the insulator's conduction edge less the channel's. By our own rule, the glass's valence edge passes over one filled level for every 20 anions, which in oxides usually puts it 0.2 to 0.7 eV under the highest, and with nitrogen can put it further. Its conduction edge passes over up to as many empty levels that are spread over fewer than ten atoms.", "run_times": ["r²SCAN and HSE06 on the channel's crystal in our DFT code (8 atoms): 44 s on 16 vCPUs (Intel Xeon).", "melt, quench and vibrations of the glass with PET-MAD, 6 runs (100 atoms): 1,590 to 1,985 s each on 4 vCPUs (AMD EPYC).", "r²SCAN relaxation of the glass in our DFT code, 6 runs (100 atoms): 165 to 435 s each on 16 vCPUs (AMD EPYC, Intel Xeon).", "levels of the glass in our DFT code, once with HSE06 and twice with dielectric-dependent PBE0, 6 runs (100 atoms): 236 to 501 s each on 16 vCPUs (AMD EPYC).", "melt and quench of the insulator on the channel with PET-MAD, 10 runs (218 atoms): 527 to 1,132 s each on 16 vCPUs (AMD EPYC, Intel Xeon).", "r²SCAN relaxation of the stack in our DFT code, 10 runs (218 atoms): 259 to 676 s each on 16 vCPUs (AMD EPYC, Intel Xeon)."]}